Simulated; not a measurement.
{"material": "amorphous SiO₂/largely crystalline HfO₂ with an oxide layer of 75% Ge and 25% Gd", "family": "dipole layers between amorphous silica and largely crystalline hafnia", "design": {"dopant": "Gd", "codopant": "Ge", "share": 75}, "added_cations_1e14_per_cm2": {"Gd": 1.81, "Ge": 5.44}, "method": "Learned potentials made this structure. NEP89 quenched the two films, and PET-MAD relaxed them, and then, with every mass set to 25 u, melted the middle of the stack at 5000 K, held it at 3200 K for 4.5 ps, cooled it to 1400 K in 9 ps and then to 100 K, and relaxed it. r²SCAN in VASP at 420 eV (PAW, Γ point, dipole correction) then relaxed it for up to 12 steps, towards 0.12 eV/Å. Atoms tagged 0 stayed where the potentials put them, and those tagged 2 moved as one body. A threshold shift is the vacuum step of a blank, which is the same stack with a layer of HfO₂, less this stack's. The learned potential is poor for open 4f shells, so it melted Y in place of Gd, and only the DFT relaxation tells the two apart. There Gd is trivalent, with its 4f electrons held in the core, so their levels are left out of the gap. Our DFT code has no PAW file of Eu, Gd or Yb with 4f in the core, so VASP calculated these cells. The undoped ones are our DFT code's.", "check_against_measurements": "This method missed its check: for six elements, differences between mean shifts were 0.32 V off, where 0.25 was allowed and predicting no change gives 0.44. That supports a large change's direction, and not its size. The other quantities are unchecked. Measured with Gd alone, in other stacks: about −0.35 V from a cap of unknown dose, though +0.11 V without the gate's silicon overlayer (Caraveo-Frescas et al., Applied Physics Letters, 2012). No measured shift was compared for Ge.", "limits": "There is no silicon channel, gate metal or fixed charge, and the layer was put at the interface by hand. The potentials have no explicit long-range electrostatics. PET-MAD's energies favour large dipoles more than r²SCAN's do, so it probably exaggerates differences between layers. The slab's free faces can set its gap. The melt's height is fixed by an assumed volume for each oxide, which the added thickness mostly repeats.", "note": "This is one small glass. Its step scatters from glass to glass by 0.6 to 1.2 V, depending on the layer, so only the mean of many is a prediction. A state's shares are of its weight inside VASP's PAW spheres, and another division would give other shares.", "zero_of_the_shifts": "The blank only adds HfO₂ to HfO₂, which should shift nothing, yet its vacuum step lies 0.26 ± 0.05 V from that of the stack with no layer, for an unknown cause. So the zero of these shifts is unsure by about that much, and those from the blank were mostly more negative than the measured ones. This layer's mean shift is negative from the blank and positive from the stack with no layer, so the calculation doesn't show which way it moves a threshold.", "threshold_shift_of_all_cells_V": {"mean": -0.176, "standard_error": 0.08, "cells": 125, "mean_from_the_stack_with_no_layer": 0.092}, "r2SCAN": {"vacuum_step_hafnia_less_silica_eV": -0.66, "slab_gap_eV": 3.917, "highest_filled_state_shares": {"O": 0.95, "Si": 0.0, "Hf": 0.05, "Ge": 0.0, "Gd": 0.0}, "lowest_empty_state_shares": {"O": 0.49, "Si": 0.06, "Hf": 0.13, "Ge": 0.28, "Gd": 0.05}, "threshold_shift_V": -0.985, "largest_force_left_eV_per_angstrom": 0.115, "dopants": {"Gd": {"effective_coordination_number": 4.73, "oxygen_bond_angstrom": 2.234, "share_of_its_oxygens_on_Si": 0.2, "share_of_its_oxygens_on_Hf": 0.7}, "Ge": {"effective_coordination_number": 4.1, "oxygen_bond_angstrom": 1.763, "share_of_its_oxygens_on_Si": 0.23, "share_of_its_oxygens_on_Hf": 0.59}}, "Si_O_Si_bridges": 44, "oxygens_on_one_Si": 8, "O_O_bonds": 0}, "structure_from_the_learned_potentials": {"cell_angstrom": [10.5, 10.5, 29.0], "elements": "O O O O O O Si Si Si O O O Si O Si Si Si Si O O O O O Si O O O Si O O Si O O O Si O O O Si O O Si O O O O O Si Si O Si O O O O O Si O O Si O Si O Si Si Si O O Si O O O O Hf Hf O Hf Hf O O Hf O O O Hf O O O O O O O Hf O Hf O O O O O Hf Hf O O O Hf Hf Hf O Hf O Hf O O O Hf O Hf O O O O O Hf O O O O O Hf O O Hf O Hf O O O Hf O O Hf Hf O Ge O Gd O O Ge Ge O O O O O O Ge O Ge Gd Ge O O O O O", "tags": "11001100000011010001100001110101101101101100000100001011100001010101011112222112122221212122212121222122211211112112121221211112221211111111221211111111111111111111111", "positions_angstrom": [[7.783, 9.421, 13.99], [3.426, 5.171, 10.459], [2.245, 6.961, 5.934], [9.739, 0.756, 5.147], [0.47, 1.119, 10.985], [5.778, 0.333, 10.71], [4.377, 3.445, 6.715], [8.325, 4.834, 6.495], [2.793, 5.748, 6.862], [3.972, 4.904, 6.083], [1.731, 2.239, 8.785], [9.006, 8.667, 5.475], [4.311, 1.009, 11.086], [3.639, 0.516, 12.472], [6.05, 4.673, 8.723], [7.97, 3.935, 13.414], [5.438, 9.182, 6.551], [8.047, 7.608, 6.272], [8.058, 1.578, 6.918], [1.772, 3.339, 11.23], [4.248, 7.68, 10.615], [2.16, 9.079, 7.684], [0.265, 2.458, 6.724], [9.608, 6.411, 8.506], [4.755, 3.789, 8.275], [7.222, 4.033, 9.712], [3.942, 8.249, 13.059], [0.189, 10.04, 11.264], [3.973, 8.956, 5.876], [3.692, 4.407, 12.929], [6.451, 1.424, 6.796], [8.565, 4.043, 11.925], [5.48, 6.234, 12.578], [10.213, 9.863, 7.354], [8.063, 8.802, 12.561], [9.929, 3.262, 9.868], [1.187, 9.284, 5.277], [5.629, 6.072, 9.332], [5.191, 4.973, 13.56], [9.506, 5.06, 7.608], [9.264, 5.816, 9.986], [3.291, 3.861, 11.388], [5.422, 9.258, 8.194], [1.712, 4.614, 7.334], [3.032, 2.526, 6.601], [6.487, 8.022, 6.145], [5.645, 2.652, 6.083], [4.077, 6.405, 9.619], [9.346, 2.083, 6.058], [3.34, 6.514, 8.174], [2.411, 8.58, 6.148], [6.914, 4.845, 7.342], [8.821, 7.376, 12.662], [8.411, 7.38, 7.881], [9.141, 9.725, 11.675], [1.257, 9.49, 12.419], [0.827, 2.479, 10.183], [0.404, 7.352, 8.278], [8.251, 6.157, 5.558], [1.647, 2.975, 7.356], [6.047, 0.08, 5.992], [5.14, 7.723, 12.01], [5.942, 1.275, 8.328], [8.726, 4.288, 10.337], [10.173, 9.781, 5.733], [5.242, 0.075, 9.148], [8.738, 3.546, 5.574], [3.694, 0.426, 9.657], [0.667, 8.96, 8.298], [6.314, 3.834, 13.396], [0.548, 9.344, 9.849], [4.311, 2.637, 11.113], [8.778, 0.426, 16.47], [1.976, 4.459, 22.321], [8.974, 4.453, 22.327], [0.225, 0.317, 22.029], [0.23, 7.042, 23.422], [9.117, 0.3, 18.47], [4.978, 0.426, 17.315], [7.228, 5.568, 22.042], [8.745, 6.773, 17.343], [7.228, 0.319, 22.036], [5.479, 5.898, 23.853], [0.209, 3.039, 21.838], [3.726, 1.789, 23.422], [3.536, 1.224, 19.363], [1.975, 0.649, 23.839], [3.756, 6.451, 18.024], [5.473, 3.087, 23.806], [7.095, 10.484, 18.878], [1.985, 8.342, 23.785], [3.744, 8.291, 21.833], [0.221, 1.79, 23.421], [7.244, 5.308, 17.884], [3.734, 7.044, 23.421], [9.729, 7.035, 15.598], [8.98, 8.34, 23.799], [5.169, 9.598, 20.131], [1.98, 5.902, 23.845], [1.968, 3.089, 23.788], [5.48, 9.704, 22.317], [0.191, 8.089, 19.656], [8.976, 0.644, 23.847], [3.729, 0.319, 22.027], [5.484, 8.34, 23.797], [7.176, 3.73, 19.17], [3.89, 3.223, 19.761], [5.479, 4.453, 22.33], [3.03, 9.137, 17.84], [3.666, 7.969, 19.516], [1.948, 6.884, 19.671], [7.309, 8.479, 19.645], [5.471, 0.644, 23.844], [8.252, 8.692, 17.742], [2.002, 3.961, 20.22], [7.224, 1.79, 23.429], [6.34, 3.031, 16.979], [8.975, 9.703, 22.32], [1.749, 1.574, 17.005], [8.983, 5.897, 23.851], [3.734, 3.04, 21.84], [0.214, 6.976, 17.917], [3.732, 5.566, 22.037], [8.058, 2.178, 16.089], [9.107, 9.596, 20.215], [5.448, 4.493, 20.128], [8.816, 7.099, 19.579], [8.967, 3.087, 23.804], [7.222, 3.037, 21.844], [1.978, 9.708, 22.313], [6.492, 1.119, 15.271], [0.226, 5.565, 22.036], [1.869, 0.288, 18.565], [0.513, 4.322, 18.04], [0.116, 3.32, 19.64], [8.881, 4.206, 20.175], [3.452, 3.766, 17.871], [1.906, 4.46, 15.87], [5.554, 6.338, 16.939], [2.035, 9.425, 20.176], [0.224, 8.29, 21.836], [7.232, 7.044, 23.428], [1.803, 5.832, 17.72], [7.234, 8.288, 21.838], [2.833, 9.639, 13.176], [0.269, 9.582, 18.206], [2.363, 5.792, 14.278], [4.92, 8.207, 16.054], [8.599, 2.418, 18.203], [2.583, 3.001, 16.542], [5.246, 1.828, 16.263], [4.806, 5.442, 15.066], [5.757, 7.514, 18.807], [3.859, 2.433, 15.433], [2.248, 7.151, 15.973], [8.608, 2.745, 14.295], [8.267, 5.257, 14.271], [9.513, 6.471, 13.979], [6.55, 8.497, 11.874], [3.235, 8.594, 16.152], [7.026, 9.386, 15.915], [5.359, 0.545, 19.077], [7.124, 7.144, 16.111], [5.787, 2.177, 19.532], [0.532, 5.895, 13.377], [2.698, 9.767, 14.928], [0.272, 1.359, 19.335]]}, "structure_after_r2SCAN": {"cell_angstrom": [10.5, 10.5, 29.0], "elements": "O O O O O O Si Si Si O O O Si O Si Si Si Si O O O O O Si O O O Si O O Si O O O Si O O O Si O O Si O O O O O Si Si O Si O O O O O Si O O Si O Si O Si Si Si O O Si O O O O Hf Hf O Hf Hf O O Hf O O O Hf O O O O O O O Hf O Hf O O O O O Hf Hf O O O Hf Hf Hf O Hf O Hf O O O Hf O Hf O O O O O Hf O O O O O Hf O O Hf O Hf O O O Hf O O Hf Hf O Ge O Gd O O Ge Ge O O O O O O Ge O Ge Gd Ge O O O O O", "tags": "11001100000011010001100001110101101101101100000100001011100001010101011112222112122221212122212121222122211211112112121221211112221211111111221211111111111111111111111", "positions_angstrom": [[7.562, 9.681, 13.818], [3.332, 5.198, 10.422], [2.245, 6.961, 5.934], [9.739, 0.756, 5.147], [0.376, 1.161, 10.91], [5.684, 0.384, 10.7], [4.377, 3.445, 6.715], [8.325, 4.834, 6.495], [2.793, 5.748, 6.862], [3.972, 4.904, 6.083], [1.731, 2.239, 8.785], [9.006, 8.667, 5.475], [4.206, 1.067, 10.994], [3.413, 0.588, 12.309], [6.05, 4.673, 8.723], [7.846, 4.128, 13.33], [5.438, 9.182, 6.551], [8.047, 7.608, 6.272], [8.058, 1.578, 6.918], [1.694, 3.364, 11.213], [4.119, 7.735, 10.529], [2.16, 9.079, 7.684], [0.265, 2.458, 6.724], [9.608, 6.411, 8.506], [4.755, 3.789, 8.275], [7.216, 4.022, 9.686], [3.656, 8.326, 12.934], [-0.008, 10.112, 11.182], [3.973, 8.956, 5.876], [3.575, 4.463, 12.875], [6.451, 1.424, 6.796], [8.526, 4.093, 11.882], [5.268, 6.352, 12.535], [10.213, 9.863, 7.354], [7.839, 9.024, 12.414], [9.903, 3.307, 9.8], [1.187, 9.284, 5.277], [5.6, 6.047, 9.379], [5.039, 5.072, 13.514], [9.506, 5.06, 7.608], [9.246, 5.841, 9.98], [3.21, 3.893, 11.357], [5.422, 9.258, 8.194], [1.712, 4.614, 7.334], [3.032, 2.526, 6.601], [6.487, 8.022, 6.145], [5.645, 2.652, 6.083], [4.042, 6.408, 9.613], [9.346, 2.083, 6.058], [3.34, 6.514, 8.174], [2.411, 8.58, 6.148], [6.914, 4.845, 7.342], [8.646, 7.63, 12.471], [8.411, 7.38, 7.881], [8.906, 9.925, 11.484], [0.977, 9.557, 12.395], [0.78, 2.513, 10.145], [0.404, 7.352, 8.278], [8.251, 6.157, 5.558], [1.647, 2.975, 7.356], [6.047, 0.08, 5.992], [4.935, 7.828, 11.959], [5.942, 1.275, 8.328], [8.707, 4.312, 10.306], [10.173, 9.781, 5.733], [5.211, 0.084, 9.128], [8.738, 3.546, 5.574], [3.65, 0.458, 9.548], [0.667, 8.96, 8.298], [6.194, 3.97, 13.293], [0.465, 9.358, 9.83], [4.237, 2.69, 11.034], [8.533, 0.688, 16.272], [1.681, 4.743, 22.029], [8.678, 4.737, 22.035], [-0.07, 0.602, 21.737], [-0.065, 7.327, 23.13], [8.874, 0.535, 18.244], [4.705, 0.672, 17.037], [6.932, 5.852, 21.75], [8.512, 7.019, 17.132], [6.932, 0.603, 21.744], [5.184, 6.183, 23.561], [-0.086, 3.324, 21.546], [3.431, 2.074, 23.13], [3.246, 1.5, 19.062], [1.68, 0.934, 23.547], [3.498, 6.7, 17.809], [5.178, 3.371, 23.514], [6.813, 10.722, 18.568], [1.69, 8.627, 23.493], [3.448, 8.576, 21.542], [-0.074, 2.075, 23.129], [7.023, 5.538, 17.696], [3.439, 7.329, 23.129], [9.509, 7.312, 15.398], [8.685, 8.624, 23.507], [4.886, 9.864, 19.865], [1.685, 6.187, 23.553], [1.673, 3.373, 23.496], [5.185, 9.988, 22.025], [-0.055, 8.352, 19.398], [8.681, 0.929, 23.555], [3.434, 0.603, 21.735], [5.189, 8.625, 23.505], [6.887, 3.964, 18.991], [3.589, 3.472, 19.489], [5.184, 4.738, 22.038], [2.785, 9.379, 17.641], [3.398, 8.219, 19.292], [1.686, 7.155, 19.434], [7.051, 8.744, 19.39], [5.176, 0.928, 23.553], [8.037, 8.941, 17.52], [1.705, 4.239, 19.933], [6.929, 2.075, 23.137], [6.056, 3.29, 16.842], [8.68, 9.988, 22.028], [1.47, 1.808, 16.711], [8.688, 6.181, 23.559], [3.439, 3.324, 21.548], [-0.025, 7.218, 17.699], [3.436, 5.851, 21.745], [7.807, 2.438, 15.984], [8.823, 9.871, 19.954], [5.142, 4.754, 19.843], [8.558, 7.377, 19.341], [8.672, 3.372, 23.513], [6.927, 3.322, 21.552], [1.683, 9.993, 22.022], [6.273, 1.438, 15.062], [-0.069, 5.849, 21.744], [1.597, 0.546, 18.284], [0.216, 4.577, 17.767], [-0.179, 3.577, 19.363], [8.608, 4.481, 19.92], [3.105, 4.033, 17.617], [1.624, 4.725, 15.584], [5.338, 6.551, 16.798], [1.742, 9.701, 19.911], [-0.071, 8.574, 21.544], [6.937, 7.329, 23.136], [1.551, 6.062, 17.504], [6.938, 8.573, 21.547], [2.58, 9.759, 13.059], [0.014, 9.834, 17.953], [2.175, 6.068, 13.997], [4.685, 8.387, 15.854], [8.329, 2.649, 18.052], [2.28, 3.256, 16.254], [4.989, 2.114, 16.035], [4.66, 5.562, 15.002], [5.507, 7.76, 18.597], [3.604, 2.7, 15.184], [2.0, 7.362, 15.768], [8.534, 3.044, 14.294], [8.026, 5.543, 14.053], [9.31, 6.721, 13.796], [6.318, 8.625, 11.804], [3.01, 8.782, 15.988], [6.746, 9.652, 15.758], [5.085, 0.803, 18.802], [6.886, 7.374, 15.939], [5.494, 2.418, 19.339], [0.298, 6.107, 13.156], [2.504, 9.988, 14.787], [0.036, 1.625, 19.052]]}, "run_times": ["melt and quench of 2 cells with the learned potential PET-MAD, 64 runs (167 atoms): 2,115 to 6,260 s each on 4 vCPUs (AMD EPYC, Intel Xeon).", "r²SCAN relaxation in VASP, 127 runs (167 atoms): 898 to 16,058 s each on 16 vCPUs (AMD EPYC, Intel Xeon).", "HSE06 single point in VASP, 4 runs (167 atoms): 1,691 to 2,529 s each on 16 vCPUs (AMD EPYC).", "r²SCAN relaxation in VASP, with no result as it passed its time limit: 24,004 s on 16 vCPUs (AMD EPYC)."]}